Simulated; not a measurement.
{"formula": "VRhIr", "space_group": "Cmcm", "property": "orbital make-up of the electronic states", "method": {"name": "r²SCAN, with Löwdin's projections of the states", "program": "our DFT code", "known_error": "In our tests on 61 crystals, our DFT code and VASP agreed within 0.05 eV on a centre and 1 point on a share nine times in ten, but another choice of orbitals often changes a share by 10 to 60% of itself, and typically moves a centre by 0.1 eV, or by 0.3 for an early metal's d and 0.7 for a metal's p."}, "notes": ["Our DFT code projects the states on free atoms' orbitals, made orthogonal by Löwdin's method, and our own script averages over energy, so counts and shares are approximate.", "A shell's centre is the mean energy of the middle 80% of its filled states, over all its element's atoms, and its marks are the means around their 10% and 90% points. Its count includes its share of the bonds, so a formally empty shell has one too.", "Energies are from the Fermi level, and states are counted down to −12 eV, or −17 for V 3d. A shell may have gaps between its marks, so its centre is a mean and needn't be a level. Weight in a distant band can pull a mark far out, and the centre too.", "Densities of states are of both spins, and are converged to about 5%, except beside narrow peaks and in dips. Those at the Fermi level are averaged over about 0.1 eV, so beside a steep edge they take in its tail.", "The rest of the states lies in shells that aren't named, such as most elements' outer s, or in no orbital, as between the atoms. Most metals' empty p shells aren't projected on, so their neighbours' counts and shares take in part of that weight.", "These states are calculated without spin–orbit coupling, which would split Ir 5d."], "values": {"filled_shells": {"V 3d": {"electrons_per_atom": 3.8, "centre_eV": -2.29, "lower_mark_eV": -5.3, "upper_mark_eV": -0.3}, "Rh 4d": {"electrons_per_atom": 8.2, "centre_eV": -3.23, "lower_mark_eV": -5.6, "upper_mark_eV": -0.9}, "Ir 5d": {"electrons_per_atom": 7.9, "centre_eV": -3.57, "lower_mark_eV": -5.7, "upper_mark_eV": -1.0}}, "states_at_the_fermi_level_per_eV_per_atom": 0.72, "mean_states_per_eV_per_atom_in_ranges_from_the_fermi_level": {"−1.5 to 0 eV": 1.07, "−0.3 to 0 eV": 0.92, "0 to 0.3 eV": 0.69, "0 to 1.5 eV": 1.09}, "shares_at_the_fermi_level_percent": {"V 3d": 47, "Ir 5d": 22, "Rh 4d": 21, "the rest": 10}, "states_at_the_fermi_level_per_eV_per_atom_of_its_element": {"V 3d": 1.02, "Rh 4d": 0.45, "Ir 5d": 0.47}}, "structure": {"cell": {"a": 3.697, "b": 11.574, "c": 3.822}, "sites": [["V", "4c", 0, 0.0897, 0.25], ["Rh", "4c", 0, 0.7487, 0.25], ["Ir", "4c", 0, 0.4186, 0.25]], "relaxed_in": "r²SCAN", "starting_structure": "a calculated one from the Alexandria database"}, "ground_state": {"method": "r²SCAN", "program": "our DFT code", "energy_above_hull_meV_per_atom": 65, "magnetic_order": "none"}, "notes_on_the_results": {"notes": ["Within 1.5 eV of the Fermi level the density of states, per eV and atom and averaged over about 0.1 eV, is highest (1.47) at +1.35 eV. Within 1.5 eV of the Fermi level it is lowest (0.68) at +0.10 eV."]}, "run_times": {"this_property": ["Our DFT code, r²SCAN single point with density of states (6 atoms, 900 k-points, 6,137-point k-mesh for the density of states): 19 s on 16 vCPUs (AMD EPYC)."]}}